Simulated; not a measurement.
{"formula": "In4As3P", "space_group": "P-43m", "property": "point defect", "of": {"defect": "Ni on In's site"}, "method": {"name": "r²SCAN+rVV10 supercell at one k-point, searched from several starting structures in PBEsol, corrected for its size, and set against HSE06's band edges, with the energies of the states that are stable or nearly so from a larger supercell of 96 atoms", "program": "VASP 6.6.1, with our DFT code for the band edges and the permittivity, and pydefect 0.10.1 for the correction", "known_error": "Twenty-nine levels of Ti to Cu, nearly all in tetrahedral semiconductors, were 0.2 eV from measured ones on average, but both in gaps of over 3.5 eV were 0.8 too high; formation energies were 0.5 eV off for Schottky and Frenkel pairs, nearly all in halides, and a like calculation of neutral oxygen vacancies was 0.8 eV off; those tests had no larger supercell."}, "notes": ["Charges from +3 to −3 were calculated, in a supercell of 48 atoms whose images lie 10.4 Å apart. There, at one mean-value k-point, away from Γ, VASP relaxed 38 defect structures with PBEsol, and then, with r²SCAN+rVV10, the best at each charge that the defect held. A relaxation stops, often at its first step in the second functional, once it is predicted to gain under 4 meV more in the first or 8 meV in the second, and that gain is counted. One that runs out of steps may have up to 50 meV left. The size correction (after Kumagai and Oba) uses a static permittivity of 13.9, from our DFT code's perturbation theory with r²SCAN. That functional gives this crystal a direct gap of only 0.37 eV, so the permittivity is a rough one, from a coarse k-mesh that avoids the points of high symmetry.", "Where Ni has a partly filled d or f shell, its levels are less sure, since r²SCAN misplaces such a shell.", "Only the nearest neighbours are listed, so longer bonds may be left out."], "caution": "Some of these results are doubtful; see the notes after them.", "values": {"host_band_gap_eV": 0.65, "stable_charges": [0, -1], "further_charges_may_be_stable": true, "transition_levels": [{"charges": "0/-1", "above_valence_band_eV": 0.34, "below_conduction_band_eV": 0.31}], "formation_energy_with_fermi_level_at_valence_band_top_eV": {"0": 2.06, "-1": 2.4, "-2": 3.66}, "formation_energy_with_fermi_level_in_mid_gap_eV": 2.06, "growth_for_these_energies": {"favours_the_defect": "most", "chemical_potentials_from_elements_at_0_K_eV": {"Ni": -0.66, "In": -0.36}, "in_equilibrium_with": ["solid InP from the Materials Project", "solid Ni₅P₄ from the Materials Project", "solid NiP₂ from the Materials Project"]}, "unpaired_electrons": {"0": 3, "-1": 2}, "capture_of_a_carrier": {"charge_before": -1, "captures": "hole", "zero_phonon_line_eV": 0.34, "relaxation_energy_eV": 0.12, "mean_phonon_energy_meV": 21, "huang_rhys_factor": 5.4, "classical_barrier_to_nonradiative_capture_eV": 0.11, "emission_peak_if_radiative_eV": 0.22, "emission_width_at_300_K_eV": 0.19}}, "structure": {"cell": {"a": 6.032}, "sites": [["In", "4e", 0.246, 0.246, 0.246], ["As", "3c", 0, 0.5, 0.5], ["P", "1a", 0, 0, 0]], "relaxed_in": "r²SCAN+rVV10", "starting_structure": "an ordered model of a disordered alloy, made by putting other elements into a structure from the Materials Project or the Crystallography Open Database and relaxing it with the learned potential PET-OMat"}, "ground_state": {"method": "r²SCAN+rVV10", "program": "our DFT code", "energy_above_hull_meV_per_atom": 3, "magnetic_order": "none"}, "notes_on_the_results": {"notes": ["Aligned by the mean electrostatic potential, HSE06's valence-band top lies 0.16 eV below r²SCAN+rVV10's, and its conduction-band bottom 0.14 eV above r²SCAN+rVV10's, whose gap is 0.35 eV with the supercell's settings. Unless it is said below, a deep level stays put while those edges move, so its depth changes by that edge's shift.", "With r²SCAN+rVV10, VASP also relaxed the states that are stable or nearly so in a larger supercell, of 96 atoms whose images lie 14.8 Å apart, and corrected them likewise. That changed their energies by −0.20 eV at 0 and −0.14 eV at −1. The results include those changes, while the structures, the relaxation that follows a capture and the energy of any state that wasn't run there are the first cell's. Counting from the valence-band top, the first cell alone gave (0/−1) at 0.27 eV. A still larger cell might move the formation energy by up to as much again, either way.", "Not every state passed its checks in the larger supercell: at a charge of +1, a carrier that was held in the first cell didn't stay localised there. So that cell gives no settled energy at a charge of +1. Any figure for that charge is only rough, and takes its change from the nearest states that passed, as −0.20 eV at +1.", "It isn't known whether the defect can turn positive.", "At a charge of −1, with two unpaired electrons and 76% of the atoms' spin on one Ni, it has 1 P at 2.28 Å and 3 As at 2.38 to 2.42 Å, where In had 1 P at 2.57 Å and 3 As at 2.63 Å. At a charge of 0, with three unpaired electrons and 58% of the atoms' spin on one Ni, it has 1 P at 2.25 Å and 3 As at 2.36 Å, where In had 1 P at 2.57 Å and 3 As at 2.63 Å.", "These energies put the crystal 3 meV per atom above its competing phases of other formulas, which is within the functional's error, so it is taken as level with them, which narrows the chemical potentials' range or fixes them.", "At a charge of −1 the defect can capture a hole from the valence-band top, which frees 0.34 eV. The atoms then move, by 2.3 amu^½ Å in mass-weighted distance, and give 0.12 eV to phonons, so the emission peaks at 0.22 eV. Of that relaxation, 0.03 eV is the correction for the cell's size, mostly for the ions' polarisation beyond it. The motion and its forces are only those within the cell. By the forces that set off that motion, the phonons' mean energy is 21 meV, and so the Huang–Rhys factor is 5.4. That makes the band 0.12 eV wide at half its height in the cold, and 0.19 eV at 300 K. The two states' parabolas cross 0.11 eV up, which is the classical barrier to capture without light. Any error in HSE06's gap passes into these energies. Stiff modes rule the phonons' mean energy, so the Huang–Rhys factor is a lower bound. This isn't the light of a transition within Ni's own d or f shells, which wasn't calculated. In our tests in GaN, this method's emission peaks were 0.15 to 0.9 eV too low.", "This method gives each carrier all of its band edge's move from r²SCAN to HSE06, or none of it, though a carrier may really take a part. Carriers that several atoms near the defect share, or that spread widely only in the larger supercell, are given none, which may leave the calculated state too low at a charge of +3, +2, +1 and 0. Carriers in a wide orbital are given all of it, which raises the calculated state by 0.3 eV at a charge of +3 and 0.3 eV at +2, and may be too much. So the energy at a charge of +3, +2 or +1 turns on that, and isn't settled.", "These numbers aren't settled, and are only for information. With the Fermi level at the valence-band top, the formation energy came out at 3.93 eV at a charge of +3, 3.29 eV at +2 and 2.33 eV at +1.", "With the Fermi level at the valence-band top, the formation energy is 5.27 eV at a charge of −3. By these runs that charge is never stable, and in a larger cell the defect may not keep it.", "Another form of this crystal is 1 meV per atom lower, so this one may be unstable to a distortion that this supercell can't hold.", "The remaining notes are on the crystal's structure and ground state.", "In r²SCAN+rVV10, a gap as narrow as this crystal's is often half the real one, or less."]}, "run_times": {"this_property": ["Our DFT code, r²SCAN single point, 2 runs (8 atoms): 6 s (54 k-points) and 9 s (256 k-points) on 4 vCPUs (AMD EPYC).", "Our DFT code, r²SCAN single point with band energies, 4 runs (8 atoms, 5×5×5 k-mesh): from 6 s (bands at 2 k-points) to 11 s (bands at 4 k-points) on 4 vCPUs (AMD EPYC), summing to 37 s.", "Our DFT code, HSE06 single point with band energies (8 atoms, 5×5×5 k-mesh, bands at 2 k-points): 53 s on 16 vCPUs (AMD EPYC).", "Our DFT code, r²SCAN DFPT permittivity and Born charges with their ground state (8 atoms, 54 k-points): 2.2 min on 4 vCPUs (AMD EPYC).", "Our DFT code, r²SCAN DFPT Γ-point phonons with their ground state (8 atoms, 54 k-points): 11 min on 4 vCPUs (AMD EPYC).", "pydefect, finite-size charge corrections, 43 runs: 1 to 3 s each on 4 vCPUs, summing to 90 s.", "Its runs, timed or not, include those on the perfect crystal, and any on an element, but not those behind its hull of competing phases."]}}